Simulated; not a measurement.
{"formula": "Mg2Sn", "space_group": "Fm-3m", "property": "relaxed structure and ground state", "method": {"name": "r²SCAN+D4", "program": "dft", "in_general": "The crystal is relaxed with density functional theory in a plane-wave PAW code, using r²SCAN+D4, with spin. That is r²SCAN, a meta-GGA functional, with the D4 correction for dispersion forces. DFT starts from a learned potential's guess (PET-MAD or PET-OMat) where that lies near the starting structure, and from the starting structure too where the guess goes far. A few collinear magnetic orders are tried wherever a moment survives, and the relaxation keeps the starting symmetry unless such an order lowers it. All this is at 0 K, for perfectly ordered crystals, without zero-point energy, spin–orbit coupling or a Hubbard U. D4 adds an attraction between pairs of atoms, whose strength goes by their elements, their numbers of neighbours and their estimated charges, and a term for triples. For many elements the pairs' strength can change abruptly with the number of neighbours, which put steps of up to 40 meV per atom in the energies of their measured crystals as we scaled the cells. Such steps turned up with Be, Na, Mg, K, Ca, Cr, Mn, Fe, Co, Ni, Rb, Sr, Tc, Ru, Pd, In, Sn, Cs, Ba, Eu, Re, Os, Tl and Pb, though seldom with some of them. Smaller ones, of up to about 7 meV per atom, also turned up with some of the other elements, most often Mo and W."}, "notes": ["The dispersion term of r²SCAN+D4 can change abruptly with an atom's number of neighbours. As we scaled measured crystals' cells, this put steps of up to 29 meV per atom in the energies of some with Mg, and of up to 7 meV per atom in the energies of some with Sn. We didn't check this crystal or its elements' references for such a step. One could make its cell and energy wrong."], "values": {"volume_Å3_per_atom": 25.48, "density_g_per_cm3": 3.63, "formation_energy_eV_per_atom": -0.283, "band_gap_eV": 0.21, "least_direct_gap_eV": 2.06, "magnetic_order": "none"}, "structure": {"cell": {"a": 6.737}, "sites": [["Mg", "8c", 0.25, 0.25, 0.25], ["Sn", "4a", 0, 0, 0]], "relaxed_in": "r²SCAN+D4", "starting_structure": "a measured one from the Crystallography Open Database", "before_relaxation": {"space_group": "Fm-3m", "cell": {"a": 6.759}, "sites": [["Mg", "8c", 0.25, 0.25, 0.25], ["Sn", "4a", 0, 0, 0]]}}, "measured": ["Measured at an unlisted temperature: a = 6.759 Å (Brauer and Tiesler, Zeitschrift für anorganische und allgemeine Chemie 262, 319, 1950; COD 1537878). The relaxed volume is 1.0% smaller."], "notes_on_the_results": {"notes": ["Relaxed Mg₂Sn: space group Fm-3m, 3 atoms in the primitive cell, 25.48 Å³ per atom, 3.63 g/cm³", "Neighbours: Mg has 4 Sn at 2.92 Å and 6 Mg at 3.37 Å. Sn has 8 Mg at 2.92 Å [cube].", "Formation energy: −0.283 eV per atom, from hcp Mg (space group P6_3/mmc) and grey Sn (space group Fd-3m).", "Magnetism: no moments survive from a start with parallel spins.", "Band gap (r²SCAN+D4): 0.21 eV, indirect, from Γ to X. The least direct gap is 2.06 eV, at L."]}, "run_times": {"this_calculation": ["r²SCAN+D4 single point, 4 runs (3 atoms): from 1 s (8×8×8 k-mesh) to 4 s (5×5×5 k-mesh, spin-polarised) on 4 vCPUs (AMD EPYC), summing to 8 s.", "r²SCAN+D4 relaxation (3 atoms, 6×6×6 k-mesh, 4 steps): 7 s on 4 vCPUs (AMD EPYC).", "r²SCAN+D4 single point with band energies, 4 runs (3 atoms, 7×7×7 k-mesh): from 2 s (bands at 68 k-points) to 3 s (bands at 18 k-points) on 4 vCPUs (AMD EPYC), summing to 9 s.", "Together these used 96 vCPU-seconds."]}}